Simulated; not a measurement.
{"material": "amorphous SiO₂/largely crystalline HfO₂ with an oxide layer of 50% Ba and 50% P", "family": "dipole layers between amorphous silica and largely crystalline hafnia", "design": {"dopant": "P", "codopant": "Ba", "share": 50}, "added_cations_1e14_per_cm2": {"Ba": 3.63, "P": 3.63}, "method": "Learned potentials made this structure. NEP89 quenched the two films, and PET-MAD relaxed them, and then, with every mass set to 25 u, melted the middle of the stack at 5000 K, held it at 3200 K for 4.5 ps, cooled it to 1400 K in 9 ps and then to 100 K, and relaxed it. r²SCAN at 500 eV (PAW, Γ point, dipole correction) then relaxed it for up to 12 steps, towards 0.12 eV/Å. Atoms tagged 0 stayed where the potentials put them, and those tagged 2 moved as one body. The undoped stacks' and crystalline oxides' values were calculated beforehand in the DFT code, with the same PAW files. A threshold shift is the vacuum step of a blank, which is the same stack with a layer of HfO₂, less this stack's. In trials with P alone, no chain of bonds joined the silica to the hafnia in 3 of 16 cells. The shift of such a cell is that of two separate faces with the oxide between them, and not of a bonded gate stack.", "check_against_measurements": "This method missed its check: for six elements, differences between mean shifts were 0.32 V off, where 0.25 was allowed and predicting no change gives 0.44. That supports a large change's direction, and not its size. The other quantities are unchecked. No measured shift was compared for Ba. No measured shift was compared for P.", "limits": "There is no silicon channel, gate metal or fixed charge, and the layer was put at the interface by hand. The potentials have no explicit long-range electrostatics. PET-MAD's energies favour large dipoles more than r²SCAN's do, so it probably exaggerates differences between layers. The slab's free faces can set its gap. The melt's height is fixed by an assumed volume for each oxide, which the added thickness mostly repeats.", "note": "This is one small glass. Its step scatters from glass to glass by 0.6 to 1.2 V, depending on the layer, so only the mean of many is a prediction. A state's shares are as the DFT code divides it among the atoms, and another division would give other shares.", "zero_of_the_shifts": "The blank only adds HfO₂ to HfO₂, which should shift nothing, yet its vacuum step lies 0.26 ± 0.05 V from that of the stack with no layer, for an unknown cause. So the zero of these shifts is unsure by about that much, and those from the blank were mostly more negative than the measured ones.", "threshold_shift_of_all_cells_V": {"mean": -0.84, "standard_error": 0.082, "cells": 128, "mean_from_the_stack_with_no_layer": -0.575}, "r2SCAN": {"vacuum_step_hafnia_less_silica_eV": -0.712, "slab_gap_eV": 4.215, "highest_filled_state_shares": {"Si": 0.0, "O": 0.93, "Hf": 0.07, "P": 0.01, "Ba": 0.0}, "lowest_empty_state_shares": {"Si": 0.0, "O": 0.4, "Hf": 0.6, "P": 0.0, "Ba": 0.0}, "threshold_shift_V": -0.684, "largest_force_left_eV_per_angstrom": 0.079, "dopants": {"Ba": {"effective_coordination_number": 5.52, "oxygen_bond_angstrom": 2.731, "share_of_its_oxygens_on_Si": 0.11, "share_of_its_oxygens_on_Hf": 0.61}, "P": {"effective_coordination_number": 3.97, "oxygen_bond_angstrom": 1.54, "share_of_its_oxygens_on_Si": 0.0, "share_of_its_oxygens_on_Hf": 0.69}}, "Si_O_Si_bridges": 47, "oxygens_on_one_Si": 2, "O_O_bonds": 0}, "structure_from_the_learned_potentials": {"cell_angstrom": [10.5, 10.5, 30.0], "elements": "Si O O Si O O O O O O O O O O Si O O O O Si O Si O Si O O O Si O O Si O Si Si O O O O O Si O O Si Si Si Si Si O O O O O O Si Si O O O Si Si Si Si O O O O O O Si Si O O O O Hf O O Hf Hf O O Hf O O O O O Hf Hf O O Hf Hf O O Hf O O O O O Hf O O O Hf Hf Hf O O Hf O O O Hf O O O O O O O O Hf O Hf Hf Hf Hf O O O O O O O O Hf Hf Hf Hf O O O P O O O Ba P P O O O O P Ba O O Ba O O O O Ba O", "tags": "1001111100110100100000001010110110011001000101000001100100111100111110012212212222211111122211212111212122211212122211221122112121112212122211111111111111111111111111", "positions_angstrom": [[5.375, 5.152, 9.851], [6.033, 1.217, 6.265], [3.886, 8.082, 8.581], [2.945, 3.331, 10.959], [1.386, 0.939, 11.984], [3.178, 7.879, 17.259], [10.321, 0.247, 9.843], [6.772, 4.476, 10.409], [4.447, 2.524, 7.992], [1.002, 2.716, 5.228], [3.401, 2.642, 12.358], [7.674, 2.148, 11.251], [8.086, 0.843, 7.951], [1.439, 7.805, 9.689], [3.244, 1.565, 8.521], [6.092, 9.52, 7.797], [1.536, 4.064, 11.338], [9.304, 9.105, 8.0], [6.905, 5.936, 5.994], [1.547, 9.244, 5.832], [5.449, 5.414, 8.244], [9.769, 4.477, 8.461], [0.288, 3.91, 7.361], [2.596, 6.413, 5.955], [6.56, 0.043, 12.401], [10.462, 9.365, 5.553], [7.892, 10.144, 10.199], [6.982, 0.121, 6.967], [4.636, 5.72, 13.063], [4.072, 4.272, 10.301], [2.14, 1.703, 5.843], [9.247, 4.344, 11.586], [4.4, 6.903, 12.043], [4.805, 9.402, 8.768], [7.857, 9.764, 5.899], [8.886, 3.345, 9.224], [2.877, 7.426, 11.808], [8.753, 5.523, 7.771], [1.642, 5.239, 5.357], [2.779, 1.177, 12.812], [5.622, 3.816, 6.092], [9.032, 7.354, 5.936], [8.516, 5.862, 6.207], [7.845, 0.556, 11.552], [4.952, 2.414, 6.441], [0.176, 0.018, 11.456], [9.152, 8.893, 6.365], [4.192, 6.049, 5.936], [2.104, 0.169, 5.291], [2.278, 7.878, 5.25], [9.487, 4.816, 5.346], [2.737, 2.079, 9.945], [0.634, 8.996, 11.827], [5.515, 5.344, 6.608], [2.284, 7.912, 8.332], [5.18, 9.614, 10.321], [2.138, 6.531, 7.51], [2.01, 1.713, 7.479], [8.956, 10.363, 8.977], [1.377, 7.662, 11.292], [0.209, 4.978, 11.137], [8.109, 3.576, 10.635], [3.814, 0.082, 8.359], [1.738, 9.137, 7.436], [0.119, 5.274, 9.56], [0.452, 6.422, 11.839], [5.161, 6.562, 10.616], [3.875, 0.047, 12.418], [5.193, 9.764, 11.928], [0.465, 4.179, 5.771], [3.65, 2.209, 5.494], [5.228, 8.261, 12.552], [7.37, 10.135, 24.705], [2.122, 3.124, 24.723], [7.315, 8.42, 20.643], [2.122, 10.128, 24.71], [4.566, 6.621, 24.772], [2.066, 8.326, 20.675], [5.995, 3.124, 23.231], [9.81, 3.128, 24.769], [7.37, 3.131, 24.699], [0.75, 10.129, 23.239], [9.811, 6.631, 24.762], [3.292, 6.478, 19.943], [8.693, 9.823, 17.628], [8.626, 6.884, 20.595], [4.788, 5.755, 17.669], [10.214, 10.232, 18.868], [10.178, 6.41, 19.467], [2.122, 6.631, 24.721], [4.566, 3.119, 24.766], [0.752, 3.13, 23.248], [2.387, 4.876, 20.631], [0.964, 6.561, 21.16], [10.135, 4.878, 22.953], [7.326, 1.225, 20.511], [2.158, 8.376, 22.759], [1.235, 10.184, 21.078], [3.438, 3.252, 20.561], [6.603, 7.864, 18.814], [7.406, 8.378, 22.754], [7.892, 8.024, 17.103], [10.133, 8.38, 22.947], [1.078, 4.886, 19.062], [2.161, 4.881, 22.766], [8.664, 8.379, 24.336], [3.414, 1.371, 24.344], [7.291, 5.004, 20.586], [3.8, 8.856, 20.13], [7.408, 4.886, 22.75], [2.334, 1.562, 20.658], [4.565, 10.121, 24.769], [8.672, 9.92, 20.354], [9.811, 10.129, 24.762], [8.661, 1.379, 24.333], [7.405, 1.379, 22.747], [8.892, 1.738, 19.285], [6.128, 6.61, 21.131], [10.134, 1.382, 22.949], [4.878, 1.372, 22.948], [5.03, 9.688, 18.014], [8.47, 8.104, 15.267], [4.884, 4.875, 22.956], [3.414, 8.371, 24.345], [6.638, 3.108, 21.061], [4.54, 7.662, 18.736], [8.662, 4.878, 24.336], [2.33, 0.75, 16.274], [5.996, 10.125, 23.236], [0.573, 8.36, 19.247], [0.852, 10.257, 17.076], [9.871, 3.552, 17.293], [2.158, 1.384, 22.759], [4.882, 8.372, 22.954], [6.138, 1.295, 18.759], [7.372, 6.63, 24.715], [0.898, 3.122, 21.107], [0.752, 6.629, 23.244], [6.001, 6.625, 23.242], [3.417, 4.872, 24.349], [10.37, 3.157, 19.234], [9.846, 2.604, 15.048], [9.17, 4.559, 20.022], [2.506, 1.334, 14.362], [4.773, 0.613, 18.417], [1.535, 2.682, 16.401], [7.048, 6.097, 16.601], [5.923, 3.906, 16.346], [7.798, 1.862, 16.584], [3.726, 8.127, 15.796], [0.221, 3.435, 15.957], [9.29, 0.336, 12.271], [6.212, 10.138, 21.128], [3.148, 9.524, 15.439], [5.241, 8.034, 15.73], [6.119, 5.081, 17.312], [6.944, 6.636, 14.044], [9.428, 6.954, 17.714], [4.075, 1.316, 17.205], [3.401, 4.478, 15.033], [3.84, 0.798, 19.606], [0.67, 4.806, 15.451], [6.791, 4.649, 18.641], [3.0, 7.086, 14.936], [0.532, 7.634, 15.738], [1.029, 1.447, 19.097]]}, "structure_after_r2SCAN": {"cell_angstrom": [10.5, 10.5, 30.0], "elements": "Si O O Si O O O O O O O O O O Si O O O O Si O Si O Si O O O Si O O Si O Si Si O O O O O Si O O Si Si Si Si Si O O O O O O Si Si O O O Si Si Si Si O O O O O O Si Si O O O O Hf O O Hf Hf O O Hf O O O O O Hf Hf O O Hf Hf O O Hf O O O O O Hf O O O Hf Hf Hf O O Hf O O O Hf O O O O O O O O Hf O Hf Hf Hf Hf O O O O O O O O Hf Hf Hf Hf O O O P O O O Ba P P O O O O P Ba O O Ba O O O O Ba O", "tags": "1001111100110100100000001010110110011001000101000001100100111100111110012212212222211111122211212111212122211212122211221122112121112212122211111111111111111111111111", "positions_angstrom": [[5.39, 5.146, 9.865], [6.033, 1.217, 6.265], [3.886, 8.082, 8.581], [2.963, 3.314, 10.979], [1.356, 0.96, 11.919], [3.704, 8.223, 17.234], [10.314, 0.218, 9.838], [6.794, 4.453, 10.379], [4.447, 2.524, 7.992], [1.002, 2.716, 5.228], [3.385, 2.598, 12.369], [7.733, 2.142, 11.245], [8.086, 0.843, 7.951], [1.497, 7.798, 9.719], [3.244, 1.565, 8.521], [6.092, 9.52, 7.797], [1.557, 4.065, 11.3], [9.304, 9.105, 8.0], [6.905, 5.936, 5.994], [1.547, 9.244, 5.832], [5.449, 5.414, 8.244], [9.769, 4.477, 8.461], [0.288, 3.91, 7.361], [2.596, 6.413, 5.955], [6.54, 0.094, 12.364], [10.462, 9.365, 5.553], [7.884, 10.13, 10.183], [6.982, 0.121, 6.967], [4.874, 5.809, 13.189], [4.106, 4.251, 10.333], [2.14, 1.703, 5.843], [9.272, 4.34, 11.568], [4.508, 6.909, 12.12], [4.805, 9.402, 8.768], [7.857, 9.764, 5.899], [8.906, 3.329, 9.21], [2.938, 7.348, 11.877], [8.753, 5.523, 7.771], [1.642, 5.239, 5.357], [2.727, 1.152, 12.796], [5.622, 3.816, 6.092], [9.032, 7.354, 5.936], [8.516, 5.862, 6.207], [7.851, 0.548, 11.531], [4.952, 2.414, 6.441], [0.184, -0.018, 11.445], [9.152, 8.893, 6.365], [4.192, 6.049, 5.936], [2.104, 0.169, 5.291], [2.278, 7.878, 5.25], [9.487, 4.816, 5.346], [2.749, 2.082, 9.939], [0.71, 8.984, 11.841], [5.515, 5.344, 6.608], [2.284, 7.912, 8.332], [5.192, 9.63, 10.306], [2.138, 6.531, 7.51], [2.01, 1.713, 7.479], [8.952, 10.358, 8.974], [1.454, 7.636, 11.323], [0.234, 4.975, 11.127], [8.137, 3.575, 10.624], [3.814, 0.082, 8.359], [1.738, 9.137, 7.436], [0.116, 5.285, 9.552], [0.481, 6.418, 11.829], [5.186, 6.544, 10.65], [3.831, 0.024, 12.377], [5.182, 9.796, 11.908], [0.465, 4.179, 5.771], [3.65, 2.209, 5.494], [5.305, 8.309, 12.535], [7.977, 10.518, 24.724], [2.729, 3.506, 24.742], [7.879, 8.8, 20.662], [2.729, 10.511, 24.73], [5.172, 7.004, 24.791], [2.649, 8.705, 20.694], [6.601, 3.507, 23.25], [10.416, 3.51, 24.788], [7.976, 3.514, 24.718], [1.356, 10.512, 23.258], [10.418, 7.014, 24.782], [3.847, 6.865, 19.909], [9.305, 10.17, 17.643], [9.2, 7.274, 20.576], [5.385, 6.127, 17.696], [10.776, 10.609, 18.931], [10.758, 6.797, 19.459], [2.729, 7.014, 24.74], [5.172, 3.501, 24.786], [1.358, 3.513, 23.267], [2.96, 5.27, 20.634], [1.545, 6.941, 21.168], [10.742, 5.261, 22.972], [7.866, 1.612, 20.513], [2.765, 8.759, 22.778], [1.814, 10.569, 21.09], [3.993, 3.639, 20.558], [7.153, 8.299, 18.816], [8.013, 8.761, 22.773], [8.445, 8.394, 17.108], [10.74, 8.763, 22.966], [1.651, 5.258, 19.062], [2.768, 5.264, 22.785], [9.271, 8.762, 24.355], [4.021, 1.754, 24.363], [7.888, 5.389, 20.626], [4.393, 9.225, 20.15], [8.015, 5.269, 22.769], [2.905, 1.95, 20.67], [5.172, 10.504, 24.788], [9.236, 10.299, 20.364], [10.418, 10.512, 24.781], [9.268, 1.762, 24.352], [8.012, 1.762, 22.766], [9.445, 2.121, 19.296], [6.717, 6.993, 21.145], [10.74, 1.765, 22.968], [5.485, 1.755, 22.967], [5.529, 10.11, 17.976], [8.923, 8.469, 15.244], [5.49, 5.258, 22.975], [4.021, 8.754, 24.364], [7.216, 3.49, 21.085], [5.096, 8.081, 18.713], [9.268, 5.261, 24.355], [2.805, 1.13, 16.262], [6.602, 10.507, 23.256], [1.139, 8.745, 19.279], [1.442, 10.598, 17.115], [10.513, 3.854, 17.312], [2.765, 1.766, 22.778], [5.489, 8.755, 22.973], [6.675, 1.681, 18.754], [7.978, 7.013, 24.734], [1.474, 3.503, 21.122], [1.359, 7.012, 23.263], [6.607, 7.008, 23.261], [4.024, 5.255, 24.368], [10.937, 3.535, 19.275], [10.314, 3.249, 14.967], [9.754, 4.948, 20.045], [2.344, 1.136, 14.324], [5.289, 1.038, 18.4], [2.103, 3.108, 16.176], [7.638, 6.448, 16.618], [6.502, 4.264, 16.417], [8.397, 2.292, 16.66], [4.3, 8.589, 15.814], [0.765, 3.921, 15.918], [9.282, 0.256, 12.256], [6.79, 10.522, 21.144], [3.959, 10.067, 15.58], [5.801, 8.324, 15.789], [6.724, 5.448, 17.354], [7.313, 7.019, 14.042], [9.999, 7.353, 17.713], [4.564, 1.787, 17.245], [3.921, 5.096, 15.514], [4.401, 1.17, 19.632], [1.214, 5.341, 15.59], [7.393, 5.031, 18.678], [3.507, 7.7, 14.856], [1.031, 8.156, 15.693], [1.607, 1.832, 19.092]]}, "run_times": ["melt and quench of 2 cells with the learned potential PET-MAD, 64 runs (166 atoms): 2,567 to 7,205 s each on 4 vCPUs (AMD EPYC, Intel Xeon).", "r²SCAN relaxation, 128 runs (166 atoms): 124 to 1,775 s each on 16 vCPUs (AMD EPYC, Intel Xeon).", "HSE06 single point, 4 runs (166 atoms): 391 to 830 s each on 16 vCPUs (AMD EPYC)."]}